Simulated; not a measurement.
{"formula": "SnGeS3", "space_group": "P2_1/c", "property": "point defect", "of": {"defect": "Ge vacancy"}, "method": {"name": "HSE06 supercell at one k-point, with the atoms held where r²SCAN+rVV10 left them after a search in PBEsol, and corrected for its size", "program": "VASP 6.6.1, with our DFT code for the band gap and the permittivities, and pydefect 0.10.1 for the correction"}, "notes": ["Charges from +2 to −4 were calculated, in a supercell of 60 atoms whose images lie 10.1 Å apart. There, at one mean-value k-point, away from Γ, VASP relaxed 49 defect structures with PBEsol, and then, with r²SCAN+rVV10, the best at each charge that the defect held. A relaxation stops, often at its first step in the second functional, once it is predicted to gain under 4 meV more in the first or 8 meV in the second, and that gain is counted. One that runs out of steps may have up to 50 meV left. The size correction (after Kumagai and Oba) uses a static permittivity of 9 to 57 by axis.", "VASP then ran HSE06 on seven of the defect's structures and on the perfect cell, with the atoms held. Those are the states that were stable in r²SCAN or might become so, and the hybrid hasn't tested any other charge. The valence-band top is the perfect cell's highest level, moved by r²SCAN's step from its k-point to the true top, and the gap of 2.2 eV is HSE06's by our DFT code. These values leave out spin–orbit coupling, which hardly changes the ground state's gap.", "At a charge of −2 or above, the vacancy's holes can bond the anions around it in many ways. So further starting structures brought those anions together, or moved one towards the empty site. The most promising new structures, if any, were also relaxed in r²SCAN+rVV10, and count where it finds them clearly lower. A still lower one isn't ruled out.", "Only the nearest neighbours are listed, so longer bonds may be left out.", "The remaining notes are on the crystal's structure and ground state.", "The gap in r²SCAN+rVV10 is typically 20 to 30% too narrow, by our tests."], "caution": "The crystal's structure or ground state is in some doubt; see the notes after the results.", "values": {"host_band_gap_eV": 2.17, "stable_charges": null, "transition_levels": [{"charges": "+2/0", "above_valence_band_eV": null, "below_conduction_band_eV": null}, {"charges": "0/-2", "above_valence_band_eV": 0.8, "below_conduction_band_eV": 1.37}, {"charges": "-2/-4", "above_valence_band_eV": 0.97, "below_conduction_band_eV": 1.19}]}, "structure": {"cell": {"a": 7.312, "b": 10.14, "c": 6.849, "beta": 105.2}, "sites": [["Sn", "4e", 0.1234, 0.0802, 0.2743], ["Ge", "4e", 0.3177, 0.7093, 0.4966], ["S", "4e", 0.0529, 0.6769, 0.9196], ["S", "4e", 0.2225, 0.5054, 0.415], ["S", "4e", 0.4907, 0.2159, 0.6873]], "relaxed_in": "r²SCAN+rVV10", "starting_structure": "a measured one from the Crystallography Open Database"}, "ground_state": {"method": "r²SCAN+rVV10", "program": "our DFT code", "energy_above_hull_meV_per_atom": 0, "magnetic_order": "none"}, "notes_on_the_results": {"notes": ["As the Fermi level rises through the gap, the defect's charge seems to go from +2 to 0, then −2, then −4. (+2/0) isn't settled: at a charge of +1, its electron might trap itself in so polar a crystal, and no distortion that would trap it was calculated. Whatever that state's energy, the charges +2 and 0 cross 0.61 eV above the valence-band top and 1.56 eV below the conduction-band bottom. The charge of 0 may not be stable at all, since the state at a charge of +1 may lie lower. (0/−2) lies 0.80 eV above the valence-band top and 1.37 eV below the conduction-band bottom. It takes more than one electron at once (negative U), and there the charge −1 lies 0.56 eV higher. (−2/−4) lies 0.97 eV above the valence-band top and 1.19 eV below the conduction-band bottom. It takes more than one electron at once (negative U), and there the charge −3 lies 0.32 eV higher.", "Counting from the valence-band top, the study from r²SCAN+rVV10's energies, in the same gap, has (+2/0) unsettled at 0.55 eV; (0/−2) at 0.65 eV; (−2/−4) at 0.81 eV.", "At a charge of −4, its 4 nearest S (at first 2.20 to 2.25 Å away) move by up to 0.3 Å outwards and 0.3 Å inwards. At a charge of −2, one S atom nearby moves 1.1 Å towards the site, and then has 1 S at 2.09 Å. At a charge of 0, one S atom nearby moves 1.4 Å towards the site, and then has 2 S at 2.05 Å. At a charge of +2, one S atom nearby moves 1.7 Å, into the empty site, and then has 2 S at 2.06 Å, while one other S atom moves 1.0 Å away from the site.", "The remaining notes are on the crystal's structure and ground state.", "Learned potentials relaxed some other structures of this formula and put them higher, and DFT didn't calculate them, so one may still be lower."], "on_the_method": {"known_error": "This sort of defect wasn't checked systematically, but donors' levels deeper than 0.1 eV were 0.3 eV from measured ones on average, and anion vacancies' 0.5 eV."}}, "run_times": {"this_property": ["Our DFT code, r²SCAN single point (20 atoms, 20 k-points): 8 s on 4 vCPUs (AMD EPYC).", "Our DFT code, r²SCAN single point (20 atoms, 90 k-points): 15 s on 16 vCPUs (AMD EPYC).", "Our DFT code, r²SCAN single point with band energies, 2 runs (20 atoms, 20 k-points): 9 s (bands at 30 k-points) and 16 s (bands at 78 k-points) on 16 vCPUs (AMD EPYC).", "Our DFT code, r²SCAN single point with band energies (20 atoms, 20 k-points, bands at 10 k-points): 10 s on 4 vCPUs (AMD EPYC).", "Our DFT code, HSE06 single point with band energies (20 atoms, 24 k-points, bands at 2 k-points): 2.1 min on 32 vCPUs (AMD EPYC).", "Our DFT code, r²SCAN single point with band energies (20 atoms, 40 k-points, bands at 4 k-points): 20 s on 4 vCPUs (AMD EPYC).", "Our DFT code, r²SCAN DFPT Γ-point phonons, permittivity and Born charges with their ground state (20 atoms, 32 k-points, further k-points of its own for the field's response): 88 s on 16 vCPUs (AMD EPYC).", "Our DFT code, r²SCAN DFPT Γ-point phonons with their ground state (20 atoms, 120 k-points): 2.5 min on 16 vCPUs (AMD EPYC).", "pydefect, finite-size charge corrections, 57 runs: 2 to 8 s each on 4 vCPUs (AMD EPYC), summing to 2.9 min.", "Its runs, timed or not, include those on the perfect crystal, and the semilocal search for the defect's structures."]}}